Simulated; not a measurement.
{"formula": "MgHgSe2", "space_group": "Cm", "property": "relaxed structure and formation energy", "method": {"name": "r²SCAN+rVV10", "program": "dft"}, "notes": ["The values with spin–orbit coupling rest on a further run, with no atom moved. All the others leave it out.", "The hull is built from a list of measured and predicted phases of these elements, in the same method. Most of those were relaxed by a learned potential and then loosely by DFT, which in a few left the potential's cell as it was.", "A label such as Se1 counts that element's sites, in the structure's order.", "The formation energy is relative to hcp Mg, solid Hg and trigonal Se.", "Without spin–orbit coupling, a narrow gap in r²SCAN+rVV10 of a compound of Sb, Te, Hg or Tl can be too wide as well as too narrow."], "structure": {"cell": {"a": 7.422, "b": 3.966, "c": 7.361, "beta": 113.04}, "sites": [["Mg", "2a", 0, 0, 0], ["Hg", "2a", -0.0147, 0, 0.4928], ["Se", "2a", 0.2511, 0, 0.8348], ["Se", "2a", 0.625, 0, 0.2738]], "relaxed_in": "r²SCAN+rVV10", "before_relaxation": {"source": "a calculated one from the Alexandria database", "space_group": "Cm", "cell": {"a": 7.626, "b": 4.013, "c": 7.569, "beta": 114.63}, "sites": [["Mg", "2a", 0, 0, 0], ["Hg", "2a", 0.0103, 0, 0.4856], ["Se", "2a", 0.2508, 0, 0.847], ["Se", "2a", 0.6393, 0, 0.2791]]}}, "values": {"formation_energy_eV_per_atom": -0.805, "energy_above_hull_meV_per_atom": 58, "cohesive_energy_eV_per_atom": 2.8, "band_gap_eV": 1.14, "gap_is_direct": false, "least_direct_gap_eV": 1.18, "density_g_per_cm3": 6.38, "volume_Å3_per_atom": 24.92, "magnetic_order": "none", "formation_energy_with_spin_orbit_eV_per_atom": -0.809, "band_gap_with_spin_orbit_eV": 1.1, "least_direct_gap_with_spin_orbit_eV": 1.12, "dimensions_of_bonding": 3, "is_polar": true, "nearest_neighbours_Å": {"Hg–Se": 2.52, "Mg–Se": 2.59}, "neighbours": {"Mg": "5 Se (1 at 2.59, 2 at 2.66 and 2 at 2.72 Å) [MgSe₅ square pyramid]", "Hg": "4 Se (2 at 2.52 and 2 at 2.99 Å, the nearest two 149° apart) [HgSe₄, with angles of 83, 99, 104 and 149°]", "Se1": "1 Hg at 2.52 Å and 3 Mg (1 at 2.59 and 2 at 2.66 Å)", "Se2": "3 Hg (1 at 2.52 and 2 at 2.99 Å) and 2 Mg at 2.72 Å"}, "shortest_distances_of_other_pairs_Å": {"Mg–Hg": 3.67, "Mg–Mg": 3.97, "Hg–Hg": 3.97}, "lowest_mixture_of_other_formulas": [{"formula": "HgSe", "space_group": "P3_221", "share_of_atoms": 0.5, "formation_energy_eV_per_atom": -0.254, "structure_is_from": "the Materials Project"}, {"formula": "MgSe", "space_group": "Fm-3m", "share_of_atoms": 0.5, "formation_energy_eV_per_atom": -1.473, "structure_is_from": "the Materials Project"}], "energy_above_that_mixture_meV_per_atom": 58}, "notes_on_the_results": {"notes": ["DFT reaches this structure both by itself and after a learned potential has taken the relaxation's first steps. No distortion of lower symmetry was looked for, except any that an order of spins or orbitals brings, so the crystal may be unstable against one.", "Through its 5 Se, Mg shares edges with 2 Mg and 1 Hg, and corners with 4 Mg (Mg–Se–Mg 106°) and 7 Hg. Through its 4 Se, Hg shares an edge with 1 Mg, and corners with 7 Mg and 6 Hg (Hg–Se–Hg 83 to 99°).", "Another structure of this formula, one from Alexandria in space group Pmn2_1, lies 24 meV per atom below the crystal. That structure has a formation energy of −0.829 eV per atom and 27.4 Å³ per atom, and is listed with 8 atoms in its primitive cell. On its own mesh of k-points, that structure's gap is 0.9 eV in r²SCAN+rVV10 (a full calculation, which looks between those k-points, may find it up to 1 eV narrower, or closed).", "The HgSe in the mixture lies 24 meV per atom below its usual form, which is in space group F-43m (COD 9000047).", "No moments survive from a start with parallel spins.", "The band gap is indirect, from a point near k = (0.22, 0.08, −0.08) to Γ. At their nearest, the two edges' k-points lie 0.23 Å⁻¹ apart. The least direct gap lies at Γ. Here k is in the reciprocal axes of the conventional cell."], "on_the_method": {"known_error": "On compounds with a large volume per atom in our tests, it missed measured formation enthalpies by 0.06 eV per atom and volumes by 1.7% on average. Its competing phases and elements may have used any of our builds. Put on one zero, their energies agreed within 0.13 meV per atom in nine of ten, but about one magnetic run in fifty ended in another state."}}, "run_times": {"relaxation_and_ground_state": ["The learned potential PET-MAD, first guess at the structure, which DFT may not use (4 atoms): 11 s on 4 vCPUs (AMD EPYC).", "r²SCAN+rVV10 single point, 4 runs (4 atoms): from 6 s (64 k-points) to 17 s (405 k-points) on 4 vCPUs (AMD EPYC), summing to 46 s.", "r²SCAN+rVV10 relaxation, 2 runs (4 atoms, 98 k-points): 16 s (6 steps) and 18 s (8 steps) on 4 vCPUs (AMD EPYC).", "r²SCAN+rVV10 single point with band energies, 4 runs (4 atoms, 98 k-points): from 7 s (bands at 17 k-points) to 19 s (bands at 170 k-points) on 4 vCPUs (AMD EPYC), summing to 48 s.", "r²SCAN+rVV10+SOC single point with band energies (4 atoms, 64 k-points, bands at 12 k-points): 12 s on 4 vCPUs (AMD EPYC).", "Together these used 10 vCPU-minutes."]}}